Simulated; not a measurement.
{"formula": "Cs2Co3S4", "space_group": "Ibam", "property": "electric field gradients and quadrupole couplings", "method": {"name": "r²SCAN", "program": "dft", "known_error": "In our tests on 74 crystals, none a known magnet or with a U, 83 quadrupole couplings lay typically 10% from the measured ones, but small ones can be far off, and in four salts with nearly degenerate d orbitals Fe's Mössbauer splittings were mostly 1.6 to 3 times too large."}, "notes": ["The gradients are for atoms at rest. Vzz is the tensor's principal value of largest size. A coupling is the size of eQVzz/h, for the isotope's tabulated quadrupole moment Q (Stone, IAEA, INDC(NDS)-0833, 2021). A site's number counts its element's sites in the structure's order.", "The gradients are those of the magnetic state, whose order, uneven filling of the orbitals or slight distortion can give a site a gradient or an asymmetry that the structure's symmetry forbids. Where it makes a site's atoms differ, the largest is given. An NQR line leaves out the hyperfine field of that order, which would split it.", "The remaining notes are on the crystal's structure and ground state.", "r²SCAN's large moments can open a gap in a chalcogenide or pnictide of Fe, Co or Ni that is really a metal, as FeSe is, though a real gap may also be over twice as wide.", "r²SCAN can choose the wrong magnetic order, or give one to a crystal that really has none."], "caution": "The crystal's structure or ground state is in some doubt; see the notes after the results.", "structure": {"cell": {"a": 5.679, "b": 11.233, "c": 13.86}, "sites": [["Cs", "8j", 0.2357, 0.3789, 0], ["Co", "4a", 0, 0, 0.25], ["Co", "8g", 0, 0.2656, 0.25], ["S", "16k", 0.2233, 0.133, 0.1616]], "relaxed_in": "r²SCAN", "starting_structure": "a measured one from the Crystallography Open Database"}, "values": {"sites": {"Cs": {"Vzz_1e21_V_per_m2": -6.09, "asymmetry": 0.33, "isotope": "133Cs", "quadrupole_coupling_size_MHz": 0.505, "highest_NQR_line_MHz": 0.107}, "Co1": {"Vzz_1e21_V_per_m2": 2.76, "asymmetry": 0.5, "Vzz_axis": "along c", "isotope": "59Co", "quadrupole_coupling_size_MHz": 28.1, "highest_NQR_line_MHz": 5.85}, "Co2": {"Vzz_1e21_V_per_m2": 1.7, "asymmetry": 0.54, "Vzz_axis": "at 65° to its shortest bond (to S)", "isotope": "59Co", "quadrupole_coupling_size_MHz": 17.2, "highest_NQR_line_MHz": 3.58}, "S": {"Vzz_1e21_V_per_m2": -2.94, "asymmetry": 0.37, "isotope": "33S", "quadrupole_coupling_size_MHz": 4.94, "highest_NQR_line_MHz": 2.52}}}, "ground_state": {"method": "r²SCAN", "program": "dft", "energy_above_hull_meV_per_atom": 0, "magnetic_order": "antiferromagnetic"}, "notes_on_the_results": {"notes": ["By Löwdin's projections, Co1's d orbitals hold 7.51 electrons, and dxy + dx²−y² − (dxz + dyz)/2 − dz² is +0.02, with z along the axis of Vzz; Co2's d orbitals hold 7.54 electrons, and dxy + dx²−y² − (dxz + dyz)/2 − dz² is −0.02, with z along the axis of Vzz. These counts move charge from anions to cations, so they compare only between sites with like neighbours, and to about 0.03 electron. A positive imbalance makes Vzz more positive, but uneven p orbitals, which aren't counted, often outweigh it.", "The remaining notes are on the crystal's structure and ground state.", "Learned potentials relaxed some other structures of this formula and put them higher, and DFT didn't calculate them, so one may still be lower.", "A non-collinear magnetic order, of which none was calculated, is likely to be lower."]}, "run_times": {"this_property": ["r²SCAN single point with electric field gradients (18 atoms, 96 k-points, spin-polarised): 62 s on 16 vCPUs (AMD EPYC).", "r²SCAN single point (18 atoms, 96 k-points, spin-polarised): 81 s on 16 vCPUs (AMD EPYC).", "Together these used 38 vCPU-minutes."]}}